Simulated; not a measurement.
{"formula": "BaRhPdSn2", "space_group": "P4/nmm", "property": "Mössbauer parameters", "of": {"nucleus": "119Sn"}, "method": {"name": "r²SCAN", "program": "dft", "known_error": "In our tests its isomer shifts missed 27 measured ones by 0.12 mm/s on average, and its splittings were typically a quarter off, and too large for tin(II)."}, "notes": ["The parameters are for atoms at rest. Velocities are for the γ ray of 23.87 keV. The splitting has the sign of eQVzz, for the excited level's tabulated quadrupole moment Q of −132 mb (Stone, IAEA, INDC(NDS)-0833, 2021). A site's number counts its element's sites in the structure's order.", "The isomer shift is against CaSnO₃ or SnO₂, from the density at the nucleus by a straight line that is fitted to the measured shifts of 27 sites. How well it ranks similar crystals hasn't been tested.", "Spin–orbit coupling is left out, which can move the gradients at and beside Sn. In our tests it moved some heavy elements' by next to nothing, and Bi's in Bi₂Se₃ by over half."], "structure": {"origin_choice": 2, "cell": {"a": 4.597, "c": 11.303}, "sites": [["Ba", "2c", 0.25, 0.25, 0.2464], ["Rh", "2a", 0.75, 0.25, 0], ["Pd", "2c", 0.25, 0.25, 0.6327], ["Sn", "2b", 0.75, 0.25, 0.5], ["Sn", "2c", 0.25, 0.25, 0.8828]], "relaxed_in": "r²SCAN", "starting_structure": "a calculated one from the Open Quantum Materials Database"}, "values": {"sites": {"Sn1": {"isomer_shift_mm_per_s": 1.97, "quadrupole_splitting_mm_per_s": 1.32, "Vzz_1e21_V_per_m2": -15.9, "asymmetry": 0, "Vzz_axis": "along c"}, "Sn2": {"isomer_shift_mm_per_s": 1.84, "quadrupole_splitting_mm_per_s": 0.33, "Vzz_1e21_V_per_m2": -3.95, "asymmetry": 0, "Vzz_axis": "along c (towards a neighbouring Pd)"}}, "mean_isomer_shift_mm_per_s": 1.9}, "ground_state": {"method": "r²SCAN", "program": "dft", "energy_above_hull_meV_per_atom": 2, "magnetic_order": "none"}, "notes_on_the_results": {"notes": ["By Löwdin's projections, Sn1's valence shell holds 1.40 s and 2.66 p electrons, of which the p orbital along the axis of Vzz holds 1.04 electrons, and the two across it 0.81 each on average; Sn2's valence shell holds 1.37 s and 2.70 p electrons, of which the p orbital along the axis of Vzz holds 0.97 electrons, and the two across it 0.87 each on average. These counts move charge from anions to cations, so they compare only between sites with like neighbours, and to about 0.03 electron. In our tests such counts followed large changes of a gradient, but not always those of about 10%. In a few test crystals an s electron was worth about +3.6 mm/s of shift, and a p electron −0.4."]}, "run_times": {"this_property": ["r²SCAN single point with electric field gradients (10 atoms, 1,620 k-points): 23 s on 16 vCPUs (AMD EPYC).", "r²SCAN single point with electric field gradients (10 atoms, 768 k-points): 37 s on 4 vCPUs (AMD EPYC).", "r²SCAN single point (10 atoms, 384 k-points): 33 s on 4 vCPUs (AMD EPYC).", "Together these used 11 vCPU-minutes."]}}